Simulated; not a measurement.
{"formula": "BaMgInAl2", "space_group": "Imm2", "property": "surface energy and work function", "of": {"face": "(0 1 1)", "terminations": ["Ba, with Al at 1.13 Å beneath it as cut", "Mg, with In at 0.62 Å beneath it as cut"]}, "method": {"name": "r²SCAN on a slab", "program": "our DFT code", "known_error": "In our r²SCAN tests, work functions were 0.2 eV too low on average and up to 0.7 (37 faces of 16 crystals), and five elements' mean surface energies within 21% of measurement; compounds' are untested."}, "notes": ["The surface stress is rough: in our test on one face of a metal, it went from 0.8 to 1.9 N/m with the mesh and the thickness.", "The cut breaks 10.0 Ba–Al (3.59 to 3.76 Å), 10.0 Ba–Mg (3.75 to 3.90 Å), 10.0 Mg–Al (2.82 to 3.31 Å), 6.6 Ba–In (3.60 Å) and 3.3 In–Al (2.92 Å) bonds per nm², for the two new faces together.", "The slab's two sides differ, so its energy and stress are their means, and any pair of numbers is in the order of the terminations.", "The slab is bare and stoichiometric. A learned potential (PET-OMat) chose its cut and starting positions, from which r²SCAN relaxed it, with its middle held. A reconstruction may have been missed, and no other thickness was tried."], "structure": {"cell": {"a": 4.651, "b": 4.721, "c": 12.073}, "sites": [["Ba", "2a", 0, 0, 0], ["Mg", "2b", 0, 0.5, 0.2568], ["In", "2a", 0, 0, 0.6161], ["Al", "2a", 0, 0, 0.3845], ["Al", "2b", 0, 0.5, 0.7579]], "relaxed_in": "r²SCAN", "starting_structure": "a calculated one from the Alexandria database", "slab": {"atoms": 20, "thickness_A": 17.6, "surface_cell": {"a": 4.65, "b": 6.89, "gamma": 70.3}}}, "values": {"mean_surface_energy_J_per_m2": 0.84, "work_function_eV": [1.9, 3.82], "mean_tensile_surface_stress_averaged_over_directions_N_per_m": 1.0, "outer_atoms_move_out_from_slab_middle_A": [{"Ba": -0.09}, {"Mg": -0.09}]}, "ground_state": {"method": "r²SCAN", "program": "our DFT code", "energy_above_hull_meV_per_atom": 31, "magnetic_order": "none"}, "repeats": [{"of": "a slab", "report": ["VASP repeated this slab, with its atoms where our DFT code left them. Its figures, with our DFT code's in brackets, are: surface energy 0.84 J/m² (0.84 J/m²); surface stress 1.0 N/m (1.0 N/m); work function 1.90 and 3.82 eV (1.90 and 3.82 eV).", "Its runs were for 2 slabs together."]}], "notes_on_the_results": {"notes": ["Another cut of this face gives 0.84 J/m², as the mean of its two sides."]}, "run_times": {"this_property": ["The learned potential PET-OMat, first guess at the structure, which DFT may not use (5 atoms): 9 s on 4 vCPUs (AMD EPYC).", "The learned potential PET-OMat, screening and relaxations of candidate slabs, 3 runs (at most 112 atoms): from 42 s (1 face) to 2.1 min (12 faces) on 16 vCPUs, summing to 3.7 min.", "Our DFT code, r²SCAN relaxation in a fixed cell, 6 runs (cell with vacuum): from 24 s (30 atoms, 32 k-points, 4 steps) to 2.6 min (50 atoms, 16 k-points, 6 steps) on 16 vCPUs, summing to 7.8 min.", "Our DFT code, r²SCAN single point, 10 runs: from 30 s (15 atoms, 144 k-points, cell with vacuum) to 3.6 min (50 atoms, 36 k-points, cell with vacuum) on 16 vCPUs (Intel Xeon), summing to 13 min.", "Our DFT code, r²SCAN single point, 2 runs (5 atoms, 1,584 k-points): 87 s each on 4 vCPUs (Intel Xeon).", "Together these used 6.6 vCPU-hours.", "These runs were for 6 cuts of its faces together."]}}